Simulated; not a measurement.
{"fragment": "CH3NHCCH2", "formula": "C3H6N", "face": "Co(0001)", "about": "Part of a network of reactions for the thermal atomic layer deposition of Co on itself. The slab was cut from the crystal at rev-vdW-DF2's lattice (a = 2.478, c = 4.003 Å), and is 6.0 Å thick, with its lowest 50% of atoms held. It's a magnet in rev-vdW-DF2, with up to 1.7 μB on an atom, and the learned potentials that proposed its structures take no spin. In rev-vdW-DF2's tests of this slab with Cl, CO and an adatom, a finer k-mesh than the energies' moved an energy of adsorption by up to 0.02 eV (1.2%), a wider cell (where the site was the same) by 0.01 eV (0.7%), and more held layers by 0.02 eV (0.9%), where the percentages are of those energies' mean size. r²SCAN+rVV10 makes the clean slab a stronger magnet than rev-vdW-DF2 does (1.80 μB an atom against 1.67), and can stand apart on it: counted from CH₄ and H₂, it puts a C atom 0.67 eV higher, against at most 0.13 on the pure metals without spin.", "method": "Plane-wave PAW DFT. rev-vdW-DF2 made the structures and vibrations, from starts that learned potentials proposed, and r²SCAN+rVV10, optB88-vdW and RPBE are single points on those structures. optB88-vdW is close kin to rev-vdW-DF2, so their agreement shows little, and RPBE has no dispersion, so it binds large fragments too weakly. A star marks what is adsorbed. Each fragment is alone in its cell on a clean face, where a film that grows is crowded and rough. Energies are electronic, with no zero-point energy unless they say so. The slab is Co64, with its lowest 32 atoms held, in a cell of 0.85 nm² by 22.5 Å, with a dipole correction. Its k-mesh is 2×2 shifted for structures and 3×3 shifted for energies, which are extrapolated from a Gaussian smearing of 0.2 eV. Each energy had a search for lower electronic states. rev-vdW-DF2's also tested for a magnet, and the other methods have spin only where it found one. Free molecules and solids were relaxed in rev-vdW-DF2 too, in cells and meshes of their own, and each method has one cutoff for them and the slab. Atoms count as bonded within 1.22 times the sum of their covalent radii plus 0.1 Å, and hollows of different stacking aren't told apart. Wavenumbers are with the slab held still, so by the reduced mass the stretch of a bond to one of its atoms is too low, by up to about half where that atom is much the lighter.", "search": "The learned potential PET-MAD relaxed 112 starts, which were made by docking it at random sites. It then tried 64 changes to the lowest. Another learned potential relaxed 144 more starts. DFT relaxed 3 of the proposed structures.", "known_errors": ["Against 9 binding energies of H, O and small molecules on Ru, Rh and Ir, derived from measurements, the mean absolute error was 0.33 eV (29% of the mean size) in rev-vdW-DF2, 0.49 (43%) in r²SCAN+rVV10, 0.33 (29%) in optB88-vdW and 0.29 (25%) in RPBE. In rev-vdW-DF2, all of them were too strong. RPBE's error is mostly that of NH₃ and two alkanes, which it binds too weakly or not at all. In rev-vdW-DF2, 7 differences between them of over 0.2 eV (0.61 on average) were 25% off, and 100% had the right sign. So rev-vdW-DF2 missed our pass mark (0.2 eV and 25%, with differences under 50% off and 85% right in sign). Trends between faces are barely tested. No measured case had a halogen, a precursor or a large ligand, or was on Mo or a compound.", "A random 75 early fragments were searched again, about three times as hard and from another seed. In rev-vdW-DF2 that found a state over 0.1 eV lower (3% of a mean formation energy) in 6 of them, by at most 0.8 eV. The larger ones among them had had about 50 to 65 starts on PET-MAD, where later ones have 112."], "first_starts_that_became_something_else_on_PET-MAD": {"CH3NHCCH* + H*": 5}, "formation_energy_eV": {"reaction": "3 CH4(g) + NH3(g) → CH3NHCCH2* + 4.5 H2(g)", "rev-vdW-DF2": 2.61, "r²SCAN+rVV10": 2.99, "optB88-vdW": 2.67, "RPBE": 4.32, "range": "1.71 eV, 54% of their mean size (0.38 eV without RPBE)", "signs": "agree"}, "in_rev-vdW-DF2": {"bonded": "C to 1 Co; C to 2 Co; N to 1 Co", "bonds_to_the_slab_Å": {"C1–Co(s)": [2.07], "C4–Co(s)": [1.9, 2.09], "N5–Co(s)": [2.08]}, "own_bonds_Å": {"C1–C4": 1.43, "C4–N5": 1.44, "N5–C7": 1.47}, "bader_charge_e": -0.42, "bader_charges_e": {"C1": -0.21, "C4": 0.01, "N5": -1.02, "C7": 0.3}, "work_function_eV": {"clean": 5.21, "with_it": 4.04}, "d_band_centre_of_the_bonded_atoms_when_clean_eV": -1.39, "moment_of_the_cell_μB": {"clean": 106.89, "with_it": 105.43}, "largest_move_of_a_slab_atom_Å": 0.1, "wavenumbers_cm-1": "92 111 185 207 237 264 307 328 426 594 675 707 861 870 990 1057 1100 1111 1254 1374 1392 1415 1433 1444 2712 2922 2994 3004 3034 3365", "poses_and_their_eV_above_it_on_the_structures_mesh": [["C to 1 Co; C to 2 Co; N to 1 Co", 0.0], ["C to 1 Co; C to 3 Co; N to 1 Co", 0.0]], "structure_Å": "C1 0.00 0.00 1.90; H2 -1.12 0.09 1.96; H3 0.47 0.63 2.66; C4 0.50 -1.29 1.53; N5 1.69 -1.86 2.09; H6 1.53 -2.83 2.37; C7 2.47 -1.12 3.11; H8 3.38 -1.70 3.33; H9 1.88 -0.97 4.03; H10 2.77 -0.15 2.69; Co(s) 0.93 0.12 0.05; Co(s) -0.32 -2.12 0.04; Co(s) 2.23 -2.06 0.09"}, "run_times": ["a search for a fragment's poses with the learned potential PET-MAD (74 atoms): 536 s on 16 vCPUs (AMD EPYC).", "relaxations with a learned potential, and not DFT (74 atoms): 23 s on one shared H100.", "rev-vdW-DF2 relaxation of a slab, 4 runs (64 to 74 atoms): 82 to 211 s each on 16 vCPUs (AMD EPYC, Intel Xeon).", "rev-vdW-DF2 single point on a slab, with a search for lower electronic states, 3 runs (64 to 74 atoms): 138 to 294 s each on 16 vCPUs (AMD EPYC, Intel Xeon).", "r²SCAN+rVV10 single point on a slab, with a search for lower electronic states, 2 runs (64 to 74 atoms): 241 to 1,132 s each on 16 vCPUs (AMD EPYC, Intel Xeon).", "optB88-vdW single point on a slab, with a search for lower electronic states, 2 runs (64 to 74 atoms): 277 to 957 s each on 16 vCPUs (Intel Xeon).", "RPBE single point on a slab, with a search for lower electronic states, 2 runs (64 to 74 atoms): 124 to 191 s each on 16 vCPUs (AMD EPYC).", "rev-vdW-DF2 force constants of an adsorbate by finite differences in the DFT code, 2 runs (74 atoms): 687 to 696 s each on 16 vCPUs (Intel Xeon)."]}